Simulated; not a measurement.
{"formula": "Na3TbEr2Te6", "space_group": "C2/m", "property": "effective masses", "method": {"name": "r²SCAN+rVV10 without spin–orbit coupling or phonons, as the bare bands' conductivity masses, averaged over each edge's carriers at 300 K", "program": "Our DFT code and BoltzTraP2 26.3.1", "known_error": "We have no test with 4f electrons in the core, and in our tests against HSE06 with spin–orbit coupling, r²SCAN's mean masses were 8% off for the electrons of 12 semiconductors and 13% off for the holes of nine, which were mostly too light."}, "notes": ["A carrier's mass is the harmonic mean over directions.", "The distance to the next band is the least at one k-point, among the states within 0.1 eV of the edge.", "Spin–orbit coupling on its heavy atoms can change the masses markedly.", "Real 4f levels, which are left out, can lie within the gap, and then take the place of a band edge.", "Coordinates of k are in the reciprocal axes of the conventional cell.", "The remaining notes are on the crystal's structure and ground state.", "Tb and Er are calculated as trivalent, with their 4f electrons held in the core, so those moments and levels are left out. Their PAW files are pslibrary's, regenerated with an added f projector that was set by agreement with VASP.", "The gap in r²SCAN+rVV10 is typically 20 to 30% too narrow, by our tests.", "With spin–orbit coupling a gap in r²SCAN+rVV10 is usually too narrow, so it needn't be nearer the real one than the gap without.", "The ground state's values with spin–orbit coupling are our DFT code's without it, plus the changes that VASP finds in r²SCAN, since our DFT code can't add it with our PAW files that hold 4f electrons in the core."], "caution": "The crystal's structure or ground state is in some doubt; see the notes after the results.", "structure": {"cell": {"a": 7.573, "b": 13.113, "c": 7.841, "beta": 108.78}, "sites": [["Na", "2a", 0, 0, 0], ["Na", "4g", 0, 0.3344, 0], ["Tb", "2d", 0, 0.5, 0.5], ["Er", "4h", 0, 0.1669, 0.5], ["Te", "4i", 0.2416, 0, 0.734], ["Te", "8j", 0.2464, 0.3318, 0.7342]], "relaxed_in": "r²SCAN+rVV10", "starting_structure": "a calculated one from the Alexandria database"}, "values": {"electron_mass_mₑ": 0.45, "electron_masses_by_direction_mₑ": {"along b": 0.39, "along a": 0.39, "normal to the ab plane": 0.63}, "electron_density_of_states_mass_mₑ": 1.3, "effective_density_of_conduction_states_at_300_K_per_cm3": 3.5e+19, "conduction_bottom_at": "zone-boundary point k = (0, 1, 0)", "distance_to_the_next_conduction_band_eV": 0.33, "hole_mass_mₑ": 0.51, "hole_masses_by_direction_mₑ": {"along b": 0.36, "along a": 0.36, "normal to the ab plane": 2.4}, "hole_density_of_states_mass_mₑ": 1.0, "effective_density_of_valence_states_at_300_K_per_cm3": 2.7e+19, "valence_top_at": "Γ", "distance_to_the_next_valence_band_eV": 0.0}, "ground_state": {"method": "r²SCAN+rVV10", "program": "our DFT code", "energy_above_hull_meV_per_atom": 0, "magnetic_order_without_4f_moments": "none"}, "notes_on_the_results": {"notes": ["Two bands meet at the valence top, to within 5 meV.", "The remaining notes are on the crystal's structure and ground state.", "The ground state's band edges weren't searched for again with spin–orbit coupling, so its gap with that may be too wide."]}, "run_times": {"this_property": ["Our DFT code, r²SCAN+rVV10 single point with band energies, 6 runs (12 atoms, 3×3×3 k-mesh): from 10 s (bands at 204 k-points) to 51 s (bands at 320 k-points) on 16 vCPUs (Intel Xeon), summing to 2.6 min.", "BoltzTraP2, band interpolation and Boltzmann transport (12 atoms, 6 bands, 776 irreducible k-points): 31 s on 4 vCPUs (AMD EPYC).", "Together these used 43 vCPU-minutes."]}}